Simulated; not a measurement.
{"formula": "ZnGeAs2", "space_group": "I-42d", "property": "relaxed structure and ground state", "method": {"name": "r²SCAN+D3", "program": "dft", "in_general": "The crystal is relaxed with density functional theory in a plane-wave PAW code, using r²SCAN+D3, with spin. That is r²SCAN, a meta-GGA functional, with the D3(BJ) correction for dispersion forces. DFT starts from a learned potential's guess (PET-MAD or PET-OMat) where that lies near the starting structure, and from the starting structure too where the guess goes far. A few collinear magnetic orders are tried wherever a moment survives, and the relaxation keeps the starting symmetry unless such an order lowers it. All this is at 0 K, for perfectly ordered crystals, without zero-point energy, spin–orbit coupling or a Hubbard U. D3 adds an attraction between pairs of atoms, whose strength goes by their elements and their numbers of neighbours. It is used with Becke–Johnson damping and without its three-body term. D4 has one, but its pair terms differ too, since they depend on charges and have other fitted numbers. In the binding between layers, chains or molecules, that difference outweighed the triples in about half of 38 crystals that we compared. For some elements the pairs' strength can change abruptly with the number of neighbours, which put steps of up to 75 meV per atom in the energies of their measured crystals as we scaled the cells. Such steps turned up with Cr, Mn, Fe, Co, Ni, Ge, Mo, Tc, Ru, Pd, In, Sn, W, Re, Tl and Pb, though seldom with some of them."}, "notes": ["The dispersion term of r²SCAN+D3 can change abruptly with an atom's number of neighbours. As we scaled measured crystals' cells, this put steps of up to 5 meV per atom in the energies of some with Ge. We didn't check this crystal or its elements' references for such a step. One could make its cell and energy wrong."], "structure": {"cell": {"a": 5.643, "c": 11.138}, "sites": [["Zn", "4a", 0, 0, 0], ["Ge", "4b", 0, 0, 0.5], ["As", "8d", 0.2507, 0.25, 0.125]], "relaxed_in": "r²SCAN+D3", "starting_structure": "a measured one from the Crystallography Open Database", "before_relaxation": {"space_group": "I-42d", "cell": {"a": 5.67, "c": 11.15}, "sites": [["Zn", "4a", 0, 0, 0], ["Ge", "4b", 0, 0, 0.5], ["As", "8d", 0.264, 0.25, 0.125]]}}, "values": {"volume_Å3_per_atom": 22.17, "density_g_per_cm3": 5.39, "formation_energy_eV_per_atom": -0.216, "band_gap_eV": 0.71, "least_direct_gap_eV": 0.71, "magnetic_order": "none"}, "measured": ["Measured at an unlisted temperature: a = 5.670 Å and c = 11.150 Å (Pfister, Acta Crystallographica 11, 221, 1958; COD 2310650). The relaxed volume is 1.1% smaller. In the measured cell, the relaxed fractional coordinates put every atom within 0.08 Å of its measured place."], "notes_on_the_results": {"notes": ["Relaxed ZnGeAs₂: space group I-42d, 8 atoms in the primitive cell, 22.17 Å³ per atom, 5.39 g/cm³", "Neighbours: Zn has 4 As at 2.44 Å [ZnAs₄ tetrahedron]. Ge has 4 As at 2.43 Å [GeAs₄ tetrahedron]. As has 2 Ge at 2.43 Å and 2 Zn at 2.44 Å. The shortest Zn–Zn distance is 3.96 Å, Zn–Ge 3.96 Å and Ge–Ge 3.96 Å.", "Formation energy: −0.216 eV per atom, from hcp Zn (space group P6_3/mmc), Ge (space group Fd-3m) and grey As (space group R-3m).", "Magnetism: no moments survive from a start with parallel spins.", "Band gap (r²SCAN+D3): 0.71 eV, direct, at Γ."]}, "run_times": {"this_calculation": ["r²SCAN+D3 single point, 3 runs (8 atoms): from 15 s (245 k-points) to 25 s (75 k-points, spin-polarised) on 4 vCPUs (Intel Xeon), summing to 56 s.", "r²SCAN+D3 relaxation (8 atoms, 5×5×5 k-mesh, 4 steps): 70 s on 4 vCPUs (Intel Xeon).", "r²SCAN+D3 single point with band energies, 2 runs (8 atoms, 147 k-points): 31 s (bands at 13 k-points) and 49 s (bands at 70 k-points) on 4 vCPUs (Intel Xeon).", "s-dftd3, D3 dispersion energies at several volumes (8 atoms): 1 s on 4 vCPUs (AMD EPYC).", "Together these used 14 vCPU-minutes."]}}